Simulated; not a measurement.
{"formula": "Pd5AuAl", "space_group": "P4/mmm", "property": "plasma frequency and Fermi velocity", "method": {"name": "r²SCAN", "program": "The DFT code and BoltzTraP2 26.3.1", "known_error": "In our tests on 28 metals, its plasma frequencies missed the measured ones by 13% in the median and were mostly too high, most of all in the magnets Fe and FeSn, at 1.7 and 2.6 times the measured."}, "notes": ["BoltzTraP2 interpolated the bands from 2890 irreducible k-points. The sums over the Fermi surface are at 300 K, without spin–orbit coupling. The plasma frequency is Drude's, unscreened. All electrons are taken to have one mean free path λ, which isn't calculated. Correlations that make electrons heavier are left out."], "structure": {"cell": {"a": 3.997, "c": 6.91}, "sites": [["Pd", "1a", 0, 0, 0], ["Pd", "4i", 0, 0.5, 0.2893], ["Au", "1c", 0.5, 0.5, 0], ["Al", "1b", 0, 0, 0.5]], "relaxed_in": "r²SCAN", "starting_structure": "a calculated one from the Alexandria database"}, "values": {"plasma_frequency_eV": 5.47, "rms_fermi_velocity_1e5_m_per_s": 6.44, "resistivity_times_mean_free_path_1e-16_ohm_m2": 12.1, "lowest_plasma_frequency_eV": 4.8, "highest_plasma_frequency_eV": 5.77, "resistivity_times_mean_free_path_along_best_axis_1e-16_ohm_m2": 11.0, "resistivity_times_mean_free_path_along_worst_axis_1e-16_ohm_m2": 15.2}, "ground_state": {"method": "r²SCAN", "program": "dft", "energy_above_hull_meV_per_atom": 81, "magnetic_order": "none"}, "notes_on_the_results": {"notes": ["The plasma frequency is 5.77 eV in the ab plane and 4.80 along c, with a root mean square of 5.47. On their own k-mesh, these sums have 0.44 states per eV and atom at the Fermi level.", "The resistivity times λ is 11.0 × 10⁻¹⁶ Ω m² in the ab plane and 15.2 along c, with a harmonic mean of 12.1."]}, "run_times": {"this_property": ["r²SCAN single point with band energies, 2 runs (7 atoms, 384 k-points): 10 s (bands at 75 k-points) and 12 s (bands at 192 k-points) on 4 vCPUs (AMD EPYC).", "r²SCAN single point with band energies, 9 runs (7 atoms, 384 k-points): from 6 s (bands at 320 k-points) to 14 s (bands at 1,092 k-points) on 16 vCPUs (AMD EPYC), summing to 81 s.", "BoltzTraP2, band interpolation and Boltzmann transport, 5 runs (7 atoms, 6 bands): from 10 s (75 irreducible k-points) to 71 s (2,890 irreducible k-points) on 4 vCPUs (AMD EPYC), summing to 1.9 min.", "Together these used 31 vCPU-minutes."]}}